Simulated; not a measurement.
{"formula": "Ta2NbSe6", "space_group": "C2/m", "property": "electric field gradients and quadrupole couplings", "method": {"name": "r²SCAN+rVV10", "program": "dft", "known_error": "In our tests on 74 crystals, 83 quadrupole couplings of various elements lay typically 10% from the measured ones, and within 25% four times in five, though small ones can be far off."}, "notes": ["The gradients are for atoms at rest. Vzz is the tensor's principal value of largest size. A coupling is the size of eQVzz/h, for the isotope's tabulated quadrupole moment Q (Stone, IAEA, INDC(NDS)-0833, 2021). A site's number counts its element's sites in the structure's order.", "Spin–orbit coupling is left out, which can move the gradients at and beside Ta. In our tests it moved some heavy elements' by next to nothing, and Bi's in Bi₂Se₃ by over half."], "caution": "Some of these results are doubtful; see the notes after them.", "structure": {"cell": {"a": 16.437, "b": 3.493, "c": 7.544, "beta": 109.61}, "sites": [["Ta", "4i", 0.3479, 0, 0.6934], ["Nb", "2a", 0, 0, 0], ["Se", "4i", 0.1689, 0, 0.0732], ["Se", "4i", 0.1722, 0, 0.5735], ["Se", "4i", 0.4937, 0, 0.2551]], "relaxed_in": "r²SCAN+rVV10", "starting_structure": "a calculated one from the Alexandria database"}, "values": {"sites": {"Ta": {"Vzz_1e21_V_per_m2": -14.7, "asymmetry": 0.11, "isotope": "181Ta", "quadrupole_coupling_size_MHz": 1127, "highest_NQR_line_MHz": 241}, "Nb": {"Vzz_1e21_V_per_m2": -6.32, "asymmetry": 0.7, "Vzz_axis": "at 63° to its shortest bond (to Se)", "isotope": "93Nb", "quadrupole_coupling_size_MHz": 48.9, "highest_NQR_line_MHz": 7.81}, "Se1": {"Vzz_1e21_V_per_m2": 5.47, "asymmetry": 0.7}, "Se2": {"Vzz_1e21_V_per_m2": -4.16, "asymmetry": 0.4}, "Se3": {"Vzz_1e21_V_per_m2": -7.73, "asymmetry": 0.02}}}, "ground_state": {"method": "r²SCAN+rVV10", "program": "dft", "energy_above_hull_meV_per_atom": 23, "magnetic_order": "none"}, "notes_on_the_results": {"notes": ["By Löwdin's projections, Nb's d orbitals hold 4.21 electrons, and dxy + dx²−y² − (dxz + dyz)/2 − dz² is −0.23, with z along the axis of Vzz. These counts move charge from anions to cations, so they compare only between sites with like neighbours, and to about 0.03 electron. A positive imbalance makes Vzz more positive, but uneven p orbitals, which aren't counted, often outweigh it.", "At Ta, Se1, Se2 and Se3, a coarser mesh of k-points may change the gradient by up to a quarter, or by 0.04 × 10²¹ V/m² where it is small."]}, "run_times": {"this_property": ["r²SCAN+rVV10 single point with electric field gradients, 2 runs (9 atoms): 25 s (972 k-points) and 40 s (2,112 k-points) on 16 vCPUs (AMD EPYC).", "r²SCAN+rVV10 single point (9 atoms, 450 k-points): 20 s on 16 vCPUs (AMD EPYC).", "Together these used 23 vCPU-minutes."]}}